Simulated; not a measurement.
{"formula": "La3CuSiS7", "space_group": "P6_3", "property": "Raman spectrum", "method": {"name": "harmonic modes at Γ, from force constants, Born charges and Raman tensors by perturbation theory in r²SCAN, with Placzek's formula for a powder's areas at 532 nm and 300 K, off resonance", "program": "The DFT code, with our own scripts for the modes, their symmetries and their areas", "known_error": "In our tests on 40 insulators, half of 110 measured Raman lines were met within 1.4%, and nine in ten within 7%; the line of largest area was the one that is measured strongest in 8 of 10 crystals (whose spectra we took from memory), and no efficiency was set against a measured one."}, "notes": ["Strongest means of largest area. Widths aren't calculated, and a narrow line may stand taller.", "Only a few kinds of bond are examined in naming a mode's motion, so it may also stretch others.", "The remaining notes are on the crystal's structure and ground state.", "r²SCAN puts Cu's and Ag's filled d levels too high, so such a compound's gap is typically 0.6 to 1.1 eV too narrow, and can close."], "caution": "Some of these results are doubtful; see the notes after them.", "structure": {"cell": {"a": 10.358, "c": 5.851}, "sites": [["La", "6c", 0.1233, 0.3568, 0], ["Cu", "2a", 0, 0, 0.0223], ["Si", "2b", "1/3", "2/3", 0.4138], ["S", "2b", "1/3", "2/3", 0.7732], ["S", "6c", 0.0843, 0.2466, 0.5135], ["S", "6c", 0.1161, 0.5899, 0.2752]], "relaxed_in": "r²SCAN", "starting_structure": "a calculated one from the Materials Project"}, "values": {"lines_allowed_by_symmetry": 34, "strongest_line_cm-1": 395, "strongest_line_percent_of_area": 22, "strongest_line_efficiency_1e-9_per_cm_per_sr": 320, "total_efficiency_1e-9_per_cm_per_sr": 1500, "lines": [{"frequency_cm-1": 54, "symmetry": "A", "area_percent_of_strongest": 2, "kinetic_energy_and_motion": "La 82%"}, {"frequency_cm-1": 73, "symmetry": "A", "area_percent_of_strongest": 5, "kinetic_energy_and_motion": "Cu 76%"}, {"frequency_cm-1": 77, "symmetry": "E1", "area_percent_of_strongest": 3, "kinetic_energy_and_motion": "La 90%"}, {"frequency_cm-1": 83, "symmetry": "E2", "area_percent_of_strongest": 8, "kinetic_energy_and_motion": "La 84%"}, {"frequency_cm-1": 90, "symmetry": "E2", "area_percent_of_strongest": "<1", "kinetic_energy_and_motion": "La 82%"}, {"frequency_cm-1": 108, "symmetry": "E1", "area_percent_of_strongest": 3, "kinetic_energy_and_motion": "La 66%, Cu 19%"}, {"frequency_cm-1": 112, "symmetry": "E2", "area_percent_of_strongest": 2, "kinetic_energy_and_motion": "Cu 44%, S 28%, La 26%"}, {"frequency_cm-1": 117, "symmetry": "E2", "area_percent_of_strongest": 3, "kinetic_energy_and_motion": "La 72%"}, {"frequency_cm-1": 126, "symmetry": "E1", "area_percent_of_strongest": 32, "kinetic_energy_and_motion": "S 42%, Cu 36%"}, {"frequency_cm-1": 132, "symmetry": "A", "area_percent_of_strongest": 38, "kinetic_energy_and_motion": "S 64%, La 24%"}, {"frequency_cm-1": 138, "symmetry": "E1", "area_percent_of_strongest": 9, "kinetic_energy_and_motion": "S 43%, La 42%"}, {"frequency_cm-1": 142, "symmetry": "E2", "area_percent_of_strongest": 11, "kinetic_energy_and_motion": "S 59%, La 20%, Si 17%"}, {"frequency_cm-1": 160, "symmetry": "A", "area_percent_of_strongest": 38, "kinetic_energy_and_motion": "La 76%, S 22%"}, {"frequency_cm-1": 167, "symmetry": "E1", "area_percent_of_strongest": 46, "kinetic_energy_and_motion": "S 90%"}, {"frequency_cm-1": 167, "symmetry": "E2", "area_percent_of_strongest": 17, "kinetic_energy_and_motion": "S 91%"}, {"frequency_cm-1": 174, "symmetry": "A", "area_percent_of_strongest": 5, "kinetic_energy_and_motion": "S 63%, La 29%"}, {"frequency_cm-1": 180, "symmetry": "E1", "area_percent_of_strongest": 11, "kinetic_energy_and_motion": "S 87%"}, {"frequency_cm-1": 205, "symmetry": "A", "area_percent_of_strongest": 4, "kinetic_energy_and_motion": "S 85%"}, {"frequency_cm-1": 210, "symmetry": "E2", "area_percent_of_strongest": 3, "kinetic_energy_and_motion": "S 99%"}, {"frequency_cm-1": 218, "symmetry": "E2", "area_percent_of_strongest": 9, "kinetic_energy_and_motion": "S 91%"}, {"frequency_cm-1": 220, "symmetry": "E1", "area_percent_of_strongest": 51, "kinetic_energy_and_motion": "S 92%"}, {"frequency_cm-1": 232, "symmetry": "A", "area_percent_of_strongest": 2, "kinetic_energy_and_motion": "S 94%"}, {"frequency_cm-1": 251, "symmetry": "E1", "area_percent_of_strongest": "<1", "kinetic_energy_and_motion": "S 83%"}, {"frequency_cm-1": 260, "symmetry": "E2", "area_percent_of_strongest": 15, "kinetic_energy_and_motion": "S 90%"}, {"frequency_cm-1": 276, "symmetry": "E2", "area_percent_of_strongest": 15, "kinetic_energy_and_motion": "S 88%"}, {"frequency_cm-1": 278, "symmetry": "A", "area_percent_of_strongest": 8, "kinetic_energy_and_motion": "S 86%"}, {"frequency_cm-1": 291, "symmetry": "E1", "area_percent_of_strongest": 2, "kinetic_energy_and_motion": "S 93%"}, {"frequency_cm-1": 298, "symmetry": "A", "area_percent_of_strongest": 2, "kinetic_energy_and_motion": "S 96%; stretches Cu–S"}, {"frequency_cm-1": 310, "symmetry": "E2", "area_percent_of_strongest": 8, "kinetic_energy_and_motion": "S 80%, Cu 18%; stretches Cu–S"}, {"frequency_cm-1": 311, "symmetry": "E1", "area_percent_of_strongest": 3, "kinetic_energy_and_motion": "S 80%, Cu 19%; stretches Cu–S"}, {"frequency_cm-1": 395, "symmetry": "A", "area_percent_of_strongest": 100, "kinetic_energy_and_motion": "S 100%"}, {"frequency_cm-1": 493, "symmetry": "E1", "area_percent_of_strongest": 2, "kinetic_energy_and_motion": "Si 63%, S 37%; stretches Si–S"}, {"frequency_cm-1": 511, "symmetry": "E2", "area_percent_of_strongest": 2, "kinetic_energy_and_motion": "Si 62%, S 38%; stretches Si–S"}, {"frequency_cm-1": 541, "symmetry": "A", "area_percent_of_strongest": 2, "kinetic_energy_and_motion": "Si 62%, S 38%; stretches Si–S"}], "optical_modes_by_where_symmetry_allows_them": {"Raman": "12E2", "Raman and infrared": "11A + 11E1", "neither Raman nor infrared": "12B"}, "mean_electronic_permittivity": 6.49}, "ground_state": {"method": "r²SCAN", "program": "dft", "energy_above_hull_meV_per_atom": 0, "magnetic_order": "none"}, "notes_on_the_results": {"notes": ["In the vibration at 395 cm⁻¹, with the largest move of an atom taken as 0.1 Å, the first-order changes of length include +0.08 to +0.10 Å for Si–S (2.10 to 2.14 Å long, and changing most at 2.14) and −0.06 to 0.00 Å for La–S (2.88 to 3.17 Å long, and changing most at 3.09).", "For the three strongest lines, the sites with at least 15% of the kinetic energy are: S3 (77%) and S1 (22%) in the A line at 395 cm⁻¹; S3 (60%) and S1 (24%) in the E1 line at 220 cm⁻¹; S2 (41%), S1 (27%) and S3 (22%) in the E1 line at 167 cm⁻¹. An element's sites are numbered in the structure's order.", "With a least direct gap of only 2.15 eV in r²SCAN, the Raman strengths are rough, and in our test a gap of 1.2 eV gave ZnO the wrong strongest line. They grow fast as a gap narrows, so any error in the gap shows in them, and a laser of 2.33 eV that is near the real gap, or above it, gives other strengths, by resonance.", "Polar modes are given at their transverse frequencies, with only the Raman area that is scattered within about 15 cm⁻¹ of those. Their longitudinal and oblique waves scatter at other frequencies, up to 560 cm⁻¹, and are left out of the lines, the total and the shares.", "A separate calculation of its harmonic spectrum, by frozen waves, found no imaginary mode at its own wavevectors."]}, "run_times": {"this_property": ["r²SCAN DFPT Γ-point phonons, permittivity and Born charges with their ground state (24 atoms, 45 k-points, further k-points of its own for the field's response): 2.7 min on 16 vCPUs (AMD EPYC).", "r²SCAN DFPT Raman tensors and χ⁽²⁾ with their ground state (24 atoms, 36 k-points, further k-points of its own for the field's response): 4.5 min on 16 vCPUs (AMD EPYC).", "Together these used 1.9 vCPU-hours."]}}